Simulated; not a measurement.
{"formula": "PuHBr2", "space_group": "P6_3/mmc", "property": "Bader charges", "method": {"name": "r²SCAN+rVV10, with Bader's analysis of the density", "program": "our DFT code", "known_error": "In our tests on over 100 crystals, our DFT code's and VASP's mean charges of an element differed by 0.01 e in the median, and by about 0.3 e at most, in perchlorates, where our DFT code's match a calculation with all the electrons."}, "notes": ["A Bader charge is not an oxidation state: in a salt it's usually smaller, and in an alloy it also counts how the atoms share the space.", "Our own script averages the atoms' charges, and gives any maximum of the density on a bond between two like atoms of a non-metal or metalloid to those atoms.", "The values leave out spin–orbit coupling.", "The remaining notes are on the crystal's structure and ground state.", "A partly filled 5f shell has several states in r²SCAN, and a calculation can end in one that is up to 0.1 eV per atom above the lowest, with another gap and another ranking of the magnetic orders.", "r²SCAN puts the filled 5f levels of plutonium too high and the empty ones too low, so the real gap may be much wider than r²SCAN's, as it was by 1.5 to 2 eV in our tests of three dioxides.", "With spin–orbit coupling a gap in r²SCAN+rVV10 is usually too narrow, so it needn't be nearer the real one than the gap without.", "r²SCAN+rVV10 can choose the wrong magnetic order, or give one to a crystal that really has none."], "caution": "The crystal's structure or ground state is in some doubt; see the notes after the results.", "values": {"mean_charges_e": {"Pu": 1.83, "H": -0.57, "Br": -0.63}, "mean_basin_volumes_Å3": {"Pu": 19.3, "H": 7.2, "Br": 33.5}}, "structure": {"cell": {"a": 3.937, "c": 13.955}, "sites": [["Pu", "2b", 0, 0, 0.25], ["H", "2c", "1/3", "2/3", 0.25], ["Br", "4f", "1/3", "2/3", 0.6112]], "relaxed_in": "r²SCAN+rVV10", "starting_structure": "a calculated one, made by putting other elements into a structure from the Materials Project or the Crystallography Open Database and relaxing it with the learned potential PET-OMat"}, "ground_state": {"method": "r²SCAN+rVV10", "program": "our DFT code", "energy_above_hull_meV_per_atom": 0, "magnetic_order": "antiferromagnetic", "kind_of_order_is_decided_in_this_method": false}, "notes_on_the_results": {"notes": ["The remaining notes are on the crystal's structure and ground state.", "The ground state's moments on plutonium are the spins alone, without the orbital moments that spin–orbit coupling brings. The real moments on plutonium, and their order, may be quite different, or they may vanish.", "The magnetic order is undecided, since the lowest states are too close to rank with confidence.", "In its magnetic order, a distortion shifts atoms by up to 0.03 Å, which is averaged out in the structure that is given."]}, "run_times": {"this_property": ["Our DFT code, r²SCAN+rVV10 single point with Bader charges (32 atoms, 48 k-points, spin-polarised): 14 min on 16 vCPUs (Intel Xeon)."]}}